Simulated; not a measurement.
{"formula": "NbHTe2", "space_group": "R3m", "property": "effective masses", "method": {"name": "r²SCAN+rVV10 without spin–orbit coupling or phonons, as the bare bands' conductivity masses, averaged over each edge's carriers at 300 K", "program": "The DFT code and BoltzTraP2 26.3.1", "known_error": "In our tests against HSE06 with spin–orbit coupling, r²SCAN's mean masses were 8% off for the electrons of 12 semiconductors and 13% off for the holes of nine, which were mostly too light."}, "notes": ["A carrier's mass is the harmonic mean over directions.", "The distance to the next band is the least at one k-point, among the states within 0.1 eV of the edge.", "Spin–orbit coupling on its heavy atoms can change the masses markedly.", "Coordinates of k are in the reciprocal axes of the conventional cell.", "The remaining notes are on the crystal's structure and ground state.", "Without spin–orbit coupling, a narrow gap in r²SCAN+rVV10 of a compound of Sb, Te, Hg or Tl can be too wide as well as too narrow."], "values": {"electron_mass_mₑ": 0.5, "electron_mass_within_layers_mₑ": 0.5, "electron_density_of_states_mass_mₑ": 1.6, "effective_density_of_conduction_states_at_300_K_per_cm3": 5.3e+19, "conduction_bottom_at": "near k = (0.19, 0.19, 0)", "distance_to_the_next_conduction_band_eV": 0.92, "hole_mass_mₑ": 0.61, "hole_masses_by_direction_mₑ": {"in the ab plane": 0.46, "along c": 1.7}, "hole_density_of_states_mass_mₑ": 1.9, "effective_density_of_valence_states_at_300_K_per_cm3": 6.7e+19, "valence_top_at": "zone-boundary point k = (0.5, 0, 0.5)", "distance_to_the_next_valence_band_eV": 0.17}, "structure": {"cell": {"a": 3.592, "c": 22.12}, "sites": [["Nb", "3a", 0, 0, 0], ["H", "3a", 0, 0, 0.333], ["Te", "3a", 0, 0, 0.5791], ["Te", "3a", 0, 0, 0.754]], "relaxed_in": "r²SCAN+rVV10", "starting_structure": "a calculated one from the Alexandria database"}, "ground_state": {"method": "r²SCAN+rVV10", "program": "dft", "energy_above_hull_meV_per_atom": 0, "magnetic_order": "none"}, "run_times": {"this_property": ["r²SCAN+rVV10 single point with band energies, 6 runs (4 atoms, 100 k-points): from 7 s (bands at 80 k-points) to 13 s (bands at 320 k-points) on 4 vCPUs, summing to 57 s.", "BoltzTraP2, band interpolation and Boltzmann transport (4 atoms, 4 bands, 635 irreducible k-points): 37 s on 4 vCPUs (Intel Xeon).", "Together these used 6.3 vCPU-minutes."]}}